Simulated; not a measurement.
{"title": "On fluorinated rutile SnO₂(110), with 9.3 F per nm², one Sn atom takes 1 NMe₃", "sort": "ligand addition", "process": "A model of a step in thermal atomic layer etching. Materials and reagents are varied systematically, so this pair needn't be a known or workable etch.", "surface": "fluorinated rutile SnO₂(110), with 9.3 F per nm². The reacting atom is one of the top Sn atoms, chosen for its bonds to F. It starts with 5 O and 1 F as neighbours, of which 1 F is terminal.", "notation": "Each energy is that of its equation's right side less the left, so it's negative where energy is released. What isn't in square brackets is a gas. NMe₃ is trimethylamine.", "series": [{"series": "On fluorides and fluorinated surfaces, a metal atom takes 1 NMe₃", "what_changes": "the surface", "here": "fluorinated rutile SnO₂(110), with 9.3 F per nm²"}, {"series": "On fluorinated rutile SnO₂(110), with 9.3 F per nm², one Sn atom takes 1 of a neutral base", "what_changes": "the ligand", "here": "NMe₃"}, {"series": "On fluorinated rutile SnO₂(110), with 9.3 F per nm², one Sn atom takes one NMe₃ after another", "what_changes": "their number", "here": 1}], "method": {"slab": "The slab was cut from the bulk crystal, with 4 trilayers, of which the lowest 2 are held. Some of the top layer's O were each exchanged for two F, at places that were sought with the learned potential PET-MAD and ranked in r²SCAN+rVV10. Its back has the same ending, which is held too. For this record DFT relaxed all but the 78 held atoms of the slab's 156 (Sn₄₈O₈₄F₂₄), in a periodic cell of 11.71 by 11.71 Å at 70° (1.29 nm²) that is 35 Å high.", "dft": "Plane-wave PAW DFT in our DFT code, with a cutoff of 570 eV (around which the plane waves fade out), the Γ point alone, Gaussian smearing of 0.02 eV and a dipole correction. Each gas is one molecule in a box, at the same cutoff. Structures were converged on r²SCAN+rVV10's own forces, to 0.03 eV/Å unless a doubt says otherwise, by our optimiser, in which a learned potential only chooses the next point. Each energy is then a single point with a search for lower electronic states, magnetic ones included. The values in HSE06-D3(BJ), rev-vdW-DF2, RPBE and ωB97M-V are such single points on r²SCAN+rVV10's structures, and not those methods' own minima or saddles. RPBE has no dispersion term, so can put a state that dispersion binds, as it does a large adsorbed molecule, far too high.", "search": "Each changed surface was searched with the potential PET-MAD-S 1.6, learned from r²SCAN without spin, with D3(BJ) added, in 432 to 768 relaxations from random starts, short hot dynamics, ligands placed anew and hops of anions. Only forms in which every ligand is whole and bonded to the reacting atom, and no other metal atom has moved by over 1.6 Å, were counted. Those counts include a deeper search, from new starts and with more moves of anions, for the surface without its Sn atom and 4 F. The vacancy was also searched without the limit on moves, which gained 0.1 eV at most. Molecules' shapes and spins were searched with the learned potential OrbMol-v2. DFT relaxed the lowest one or few of each, and its own lowest is given. A lower form may exist."}, "known_errors": ["This sort of step hasn't been checked against measurements on surfaces.", "A search with twice the effort and another seed led DFT to a form of one of the changed surfaces over 0.1 eV lower in 11 of 46 repeated cases (by up to 1.33 eV). Those repeats were made without any deeper search. On halides, slabs with 1.5 to 2.1 times the atoms changed 12 cases' energies by 0.076 eV on average (2.1% of their mean size), and by at most 0.22. VASP, on the same structures and where it found the same total moments, changed 26 cases' energies by 0.035 eV on average (1.3% of their mean size), and by at most 0.18. A finer k-mesh changed 24 cases' energies by 0.007 eV on average (0.2% of their mean size), and by at most 0.08.", "With two or more ligands on the atom, one search alone can miss a far lower form. ", "Molecules and crystals passed our check of the changes between like cases, against measured or tabulated enthalpies, which include the vibrations that these energies lack. r²SCAN+rVV10's mean errors, with their shares of the enthalpies' mean size, were 0.17 eV (5%) for 19 sublimations of halides, 0.10 eV (9%) for 13 gaseous dimers and adducts, 0.31 eV (33%) for 9 gas reactions that each exchange two to four F for Cl (half of it from InF₃ alone) and 0.33 eV (35%) for 4 reactions that form gaseous acetylacetonates. In the first two groups its values mostly lie above the enthalpies. On r²SCAN+rVV10's structures the four shares were 4, 8, 50 and 52% in HSE06-D3(BJ); 11, 10, 39 and 46% in rev-vdW-DF2; 43, 42, 41 and 53% in RPBE; 4, 5, 35 and 24% in ωB97M-V.", "Energies are electronic ones, extrapolated to no smearing, with no zero-point, thermal or entropy terms and no spin–orbit coupling. They hold for this slab and coverage, and the slab's size wasn't varied for this case.", "These are differences between minima. No barrier was calculated, nor any decomposition of the ligands, and each gas is the one written molecule, though some would condense or form larger ones."], "doubts": ["Binding on this face changes with the number of layers. On the bare slab, split water is bound about 0.1 eV (6%) more weakly than with five or six."], "values": [{"quantity": "energy to take up the last ligand", "definition": "[the starting surface] + NMe₃ → [the surface with 1 NMe₃ on its Sn atom]", "eV": {"r²SCAN+rVV10": -0.47, "HSE06-D3(BJ)": -0.33, "rev-vdW-DF2": -0.27, "RPBE": 1.14, "ωB97M-V": -0.47}, "agreement": "The 4 methods with dispersion agree on the sign, and span 0.20 eV, or 43% of r²SCAN+rVV10's value. RPBE, without dispersion, has the opposite sign to r²SCAN+rVV10."}, {"quantity": "energy for the atom to leave with its ligands", "definition": "[the surface with 1 NMe₃ on its Sn atom] → [the surface without its Sn atom and 4 F] + SnF₄(NMe₃)", "eV": {"r²SCAN+rVV10": 4.78, "HSE06-D3(BJ)": 4.62, "rev-vdW-DF2": 3.54, "RPBE": 0.63, "ωB97M-V": 4.9}, "agreement": "The 4 methods with dispersion agree on the sign, and span 1.36 eV, or 28% of r²SCAN+rVV10's value. RPBE, without dispersion, has the same sign as r²SCAN+rVV10."}, {"quantity": "energy for the atom to leave as its plain halide", "definition": "[the starting surface] → [the surface without its Sn atom and 4 F] + SnF₄", "eV": {"r²SCAN+rVV10": 5.96, "HSE06-D3(BJ)": 5.73, "rev-vdW-DF2": 4.69, "RPBE": 2.67, "ωB97M-V": 5.98}, "agreement": "The 4 methods with dispersion agree on the sign, and span 1.29 eV, or 22% of r²SCAN+rVV10's value. RPBE, without dispersion, has the same sign as r²SCAN+rVV10."}, {"quantity": "energy of the whole removal from this site", "definition": "[the starting surface] + NMe₃ → [the surface without its Sn atom and 4 F] + SnF₄(NMe₃)", "eV": {"r²SCAN+rVV10": 4.31, "HSE06-D3(BJ)": 4.28, "rev-vdW-DF2": 3.26, "RPBE": 1.77, "ωB97M-V": 4.43}, "agreement": "The 4 methods with dispersion agree on the sign, and span 1.17 eV, or 27% of r²SCAN+rVV10's value. RPBE, without dispersion, has the same sign as r²SCAN+rVV10."}], "notes": ["In the search for the surface with 1 NMe₃ on its Sn atom, the learned potential met a form 1.03 eV below its own lowest, in which a ligand was no longer bonded to the reacting atom, and which DFT didn't calculate. That form was passed over, so the state may be metastable.", "With 1 NMe₃, 1 of the surface's own F has gone to a new site, and that state's energy includes this, on which the methods can differ much."], "states": {"about": "All of these are r²SCAN+rVV10's, unless a key names another method. An atom's number is its place in the cell, and a bonded neighbour is any atom within about 1.3 times the sum of the covalent radii. A slab's gap and edges are those of the whole thin slab at its k-points, surface states and underside included, so they aren't the material's own. Where a molecule has no bound empty level, its LUMO is a state of its box. The dipole is the whole cell's, and is positive where its positive end is on top. Numbers differ from state to state. Positions are those of the reacting atom, its ligands and their bonded neighbours, or of the atoms around a vacancy, with the vacuum along +z.", "each": [{"state": "the starting surface", "formula": "Sn₄₈O₈₄F₂₄", "bonded_neighbours_Å": {"Sn139": "F151 1.90, O109 2.09, O123 2.09, O131 2.09, O127 2.09, O121 2.09"}, "bonds_that_tie_it_to_the_surface_Å": {"Sn139": [2.09, 2.09, 2.09, 2.09, 2.09]}, "bader_charges_e": {"Sn139": 2.65}, "gap_eV": {"r²SCAN+rVV10": 2.17, "HSE06-D3(BJ)": 3.29}, "band_edges_from_the_vacuum_eV": {"r²SCAN+rVV10": {"highest_filled": -9.93, "lowest_empty": -7.76}, "HSE06-D3(BJ)": {"highest_filled": -10.93, "lowest_empty": -7.64}}, "dipole_e_Å": -0.01, "positions_Å": "O109 7.16 0.92 16.07; O121 9.24 0.74 18.04; O123 6.62 -1.09 18.04; O127 5.08 1.10 18.04; O131 7.70 2.94 18.04; Sn139 7.16 0.92 18.15; F151 7.16 0.92 20.05"}, {"state": "the surface with 1 NMe₃ on its Sn atom", "formula": "Sn₄₈C₃H₉NO₈₄F₂₄", "other_starts_relaxed_by_dft_lie_higher_by_eV": [0.15, 0.2], "bonded_neighbours_Å": {"Sn139": "O123 2.05, O131 2.07, O121 2.08, O127 2.09, O109 2.15, N157 2.34"}, "bonds_that_tie_it_to_the_surface_Å": {"Sn139": [2.05, 2.07, 2.08, 2.09, 2.15]}, "ligands'_bonds_to_metal_atoms_Å": ["NMe₃: N157–Sn139 2.34"], "rise_from_its_starting_place_Å": 0.11, "bader_charges_e": {"Sn139": 2.5, "N157": -1.1, "sum over the ligands": 0.3}, "gap_eV": {"r²SCAN+rVV10": 2.17, "HSE06-D3(BJ)": 3.13}, "band_edges_from_the_vacuum_eV": {"r²SCAN+rVV10": {"highest_filled": -8.66, "lowest_empty": -6.49}, "HSE06-D3(BJ)": {"highest_filled": -9.49, "lowest_empty": -6.36}}, "dipole_e_Å": 0.9, "positions_Å": "O109 7.15 0.95 16.11; O121 9.24 0.74 18.10; O123 6.59 -1.02 18.11; O127 5.08 1.12 18.21; O131 7.71 2.93 18.13; Sn139 7.17 0.93 18.26; N157 7.31 1.07 20.60; C158 7.25 2.47 21.11; C159 8.56 0.43 21.10; C160 6.17 0.35 21.23; H161 8.03 3.08 20.68; H162 7.40 2.43 22.19; H163 6.27 2.89 20.91; H164 8.55 -0.62 20.85; H165 9.43 0.94 20.71; H166 8.55 0.53 22.19; H167 6.27 0.46 22.31; H168 6.22 -0.70 20.97; H169 5.23 0.78 20.91"}, {"state": "NMe₃", "formula": "C₃H₉N", "bader_charges_e": {"N1": -1.03}}, {"state": "the surface without its Sn atom and 4 F", "formula": "Sn₄₇O₈₄F₂₀", "other_starts_relaxed_by_dft_lie_higher_by_eV": [0.21, 0.46], "bonded_neighbours_Å": {"O109": "Sn85 1.97, Sn90 1.98", "O121": "Sn135 1.94, Sn143 1.95", "O131": "Sn136 1.94, Sn143 1.95", "O123": "Sn139 1.95, Sn133 1.95", "O127": "Sn139 1.95, Sn134 1.95", "Sn139": "O123 1.95, O127 1.95, O110 2.01, O126 2.16, O129 2.16", "Sn143": "O131 1.95, O121 1.95, O111 2.01, O122 2.11, O132 2.11", "Sn133": "O123 1.95, O128 2.04, O117 2.05, O115 2.06, F144 2.09, F149 2.15"}, "gap_eV": {"r²SCAN+rVV10": 1.68, "HSE06-D3(BJ)": 2.74}, "dipole_e_Å": 1.01, "positions_Å": "O109 7.17 0.92 16.01; O121 9.44 0.78 18.42; O123 6.51 -1.29 18.44; O127 4.86 1.07 18.44; O131 7.81 3.11 18.42; Sn133 7.75 -2.73 18.02; Sn139 4.66 -0.83 18.03; Sn143 9.67 2.67 18.02"}, {"state": "SnF₄(NMe₃)", "formula": "SnC₃H₉NF₄", "bonded_neighbours_Å": {"Sn1": "F3 1.90, F2 1.92, F4 1.92, F5 1.92, N6 2.26"}, "bader_charges_e": {"Sn1": 2.68, "F2": -0.73, "F3": -0.71, "F4": -0.73, "F5": -0.73, "N6": -1.09}, "homo_lumo_gap_eV": {"r²SCAN+rVV10": 5.62, "HSE06-D3(BJ)": 6.66}, "positions_Å": "Sn1 7.86 7.92 7.81; F2 9.03 9.11 6.85; F3 7.04 7.17 6.26; F4 8.56 6.27 8.49; F5 6.24 8.63 8.57; N6 8.83 8.82 9.64; C7 10.28 8.56 9.60; C8 8.24 8.20 10.85; C9 8.58 10.28 9.65; H10 10.76 8.99 10.48; H11 10.45 7.49 9.58; H12 10.70 9.01 8.70; H13 8.71 8.64 11.74; H14 7.17 8.39 10.87; H15 8.42 7.13 10.82; H16 9.05 10.72 10.54; H17 7.51 10.46 9.68; H18 9.01 10.72 8.76"}, {"state": "SnF₄", "formula": "SnF₄", "bonded_neighbours_Å": {"Sn1": "F5 1.88, F4 1.88, F2 1.88, F3 1.88"}, "bader_charges_e": {"Sn1": 2.72, "F5": -0.68}}]}, "run_times": ["r²SCAN+rVV10 relaxation in our DFT code, with the learned potential PET-MAD choosing the steps, 9 runs (151 to 169 atoms): 72 to 251 s each on 16 vCPUs (AMD EPYC, Intel Xeon).", "r²SCAN+rVV10 single point in our DFT code, with a search for lower electronic states, 9 runs (151 to 169 atoms): 98 to 185 s each on 16 vCPUs (AMD EPYC, Intel Xeon).", "search for low forms with the learned potential PET-MAD and D3(BJ), 5 runs (151 to 169 atoms): 2,344 to 5,797 s each on 16 vCPUs (AMD EPYC, Intel Xeon).", "search for low forms with the learned potential PET-MAD and D3(BJ) (156 atoms): 2,001 s on 32 vCPUs (Intel Xeon).", "rev-vdW-DF2 single point in our DFT code, with a search for lower electronic states, 4 runs (151 to 169 atoms): 67 to 197 s each on 16 vCPUs (AMD EPYC, Intel Xeon).", "RPBE single point in our DFT code, with a search for lower electronic states, 4 runs (151 to 169 atoms): 55 to 121 s each on 16 vCPUs (AMD EPYC, Intel Xeon).", "HSE06-D3(BJ) single point in our DFT code, with a search for lower electronic states (156 atoms): 15 s on one H200.", "ωB97M-V single point in our DFT code, with a search for lower electronic states (156 atoms): 35 s on one H200.", "HSE06-D3(BJ) single point in our DFT code, with a search for lower electronic states (169 atoms): 24 s on one H100.", "ωB97M-V single point in our DFT code, with a search for lower electronic states (169 atoms): 51 s on one H100.", "search for a molecule's low forms with the learned potential OrbMol-v2, 3 runs (5 to 18 atoms): 13 to 33 s each on 8 vCPUs (AMD EPYC).", "r²SCAN+rVV10 relaxation of a molecule in our DFT code, with the learned potential OrbMol-v2 choosing the steps, 3 runs (5 to 18 atoms): 15 to 61 s each on 16 vCPUs (AMD EPYC, Intel Xeon).", "r²SCAN+rVV10 single point of a molecule in our DFT code, with a search for lower electronic states, 2 runs (5 to 13 atoms): 35 to 40 s each on 8 vCPUs (AMD EPYC).", "rev-vdW-DF2 single point of a molecule in our DFT code, with a search for lower electronic states, 2 runs (5 to 13 atoms): 20 to 22 s each on 8 vCPUs (AMD EPYC).", "RPBE single point of a molecule in our DFT code, with a search for lower electronic states, 2 runs (5 to 13 atoms): 10 to 11 s each on 8 vCPUs (AMD EPYC).", "HSE06-D3(BJ) single point of a molecule in our DFT code, with a search for lower electronic states (13 atoms): 30 s on 8 vCPUs (AMD EPYC).", "ωB97M-V single point of a molecule in our DFT code, with a search for lower electronic states (13 atoms): 89 s on 8 vCPUs (AMD EPYC).", "HSE06-D3(BJ) single point in our DFT code, with a search for lower electronic states, 2 runs (151 atoms): 732 to 964 s each on 16 vCPUs (AMD EPYC, Intel Xeon).", "ωB97M-V single point in our DFT code, with a search for lower electronic states, 2 runs (151 atoms): 1,204 to 1,850 s each on 16 vCPUs (AMD EPYC, Intel Xeon).", "r²SCAN+rVV10 single point of a molecule in our DFT code, with a search for lower electronic states (18 atoms): 61 s on 16 vCPUs (Intel Xeon).", "rev-vdW-DF2 single point of a molecule in our DFT code, with a search for lower electronic states (18 atoms): 29 s on 16 vCPUs (AMD EPYC).", "RPBE single point of a molecule in our DFT code, with a search for lower electronic states (18 atoms): 20 s on 16 vCPUs (AMD EPYC).", "HSE06-D3(BJ) single point of a molecule in our DFT code, with a search for lower electronic states (18 atoms): 14 s on one H100.", "ωB97M-V single point of a molecule in our DFT code, with a search for lower electronic states (18 atoms): 35 s on one H100.", "HSE06-D3(BJ) single point of a molecule in our DFT code, with a search for lower electronic states (5 atoms): 10 s on one H200.", "ωB97M-V single point of a molecule in our DFT code, with a search for lower electronic states (5 atoms): 13 s on one H200."]}